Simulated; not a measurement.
{"formula": "K5AgP2", "space_group": "P6_3/mmc", "property": "relaxed structure and formation energy", "method": {"name": "r²SCAN+rVV10", "program": "dft"}, "notes": ["A learned potential took the relaxation's first steps, and DFT finished it. No distortion of lower symmetry was looked for, except any that an order of spins or orbitals brings, so the crystal may be unstable against one.", "The hull is built from a list of measured and predicted phases of these elements, in the same method. Most of those were relaxed by a learned potential and then loosely by DFT, which in a few left the potential's cell as it was.", "In our tests the cohesive energies of 22 transition metals missed by 0.4 eV per atom on average, and a compound carries its elements' errors in proportion.", "A label such as K1 counts that element's sites, in the structure's order.", "The formation energy is relative to bcc K, fcc Ag and black P (measured enthalpies usually start from red P or else from white P, which lies higher).", "Our list of phases has no other structure of this formula, so none was compared."], "caution": "Some of these results are doubtful; see the notes after them.", "structure": {"cell": {"a": 5.619, "c": 18.749}, "sites": [["K", "2c", "1/3", "2/3", 0.25], ["K", "4e", 0, 0, 0.1423], ["K", "4f", "1/3", "2/3", 0.0499], ["Ag", "2d", "1/3", "2/3", 0.75], ["P", "4f", "1/3", "2/3", 0.6217]], "relaxed_in": "r²SCAN+rVV10", "before_relaxation": {"source": "a calculated one from the Alexandria database", "space_group": "P6_3/mmc", "cell": {"a": 5.706, "c": 18.97}, "sites": [["K", "2c", "1/3", "2/3", 0.25], ["K", "4e", 0, 0, 0.1405], ["K", "4f", "1/3", "2/3", 0.0492], ["Ag", "2d", "1/3", "2/3", 0.75], ["P", "4f", "1/3", "2/3", 0.6216]]}}, "values": {"formation_energy_eV_per_atom": -0.396, "energy_above_hull_meV_per_atom": 3, "cohesive_energy_eV_per_atom": 2.26, "band_gap_eV": 0.82, "gap_is_direct": false, "least_direct_gap_eV": 0.91, "density_g_per_cm3": 2.37, "volume_Å3_per_atom": 32.04, "magnetic_order": "none", "dimensions_of_bonding": 3, "is_polar": false, "nearest_neighbours_Å": {"Ag–P": 2.4, "K–P": 3.22, "K–Ag": 3.24}, "neighbours": {"K1": "3 Ag at 3.24 Å and 8 K (2 at 3.75 and 6 at 3.82 Å)", "K2": "3 P at 3.27 Å, 6 K (3 at 3.68 and 3 at 3.82 Å) and 3 Ag at 3.82 Å", "K3": "4 P (1 at 3.22 and 3 at 3.51 Å) and 7 K (3 at 3.68, 3 at 3.74 and 1 at 3.75 Å) [KP₄ tetrahedron, angles 106 to 113°]", "Ag": "2 P at 2.40 Å (180° apart) and 3 K at 3.24 Å", "P": "1 Ag at 2.40 Å and 7 K (1 at 3.22, 3 at 3.27 and 3 at 3.51 Å) [PAgK₇ cube]"}, "lowest_mixture_of_other_formulas": [{"formula": "K3P", "space_group": "P6_3/mmc", "share_of_atoms": 0.5, "formation_energy_eV_per_atom": -0.36, "structure_is_from": "the Materials Project"}, {"formula": "K2AgP", "space_group": "Cmcm", "share_of_atoms": 0.5, "formation_energy_eV_per_atom": -0.438, "structure_is_from": "the Materials Project"}], "energy_above_that_mixture_meV_per_atom": 3}, "notes_on_the_results": {"notes": ["The relaxed crystal is itself among the listed phases, one built by analogy with a form of K₅AuP₂.", "No moments survive from a start with parallel spins.", "The band gap is indirect, from M to Γ. The least direct gap lies at Γ.", "At its size, the gap in r²SCAN+rVV10 is typically 20 to 40% too narrow, by our tests, and can be under half the real one."], "on_the_method": {"known_error": "On compounds with a large volume per atom in our tests, it missed measured formation enthalpies by 0.06 eV per atom and volumes by 1.7% on average. Its competing phases and elements may have used any of our builds. Put on one zero, their energies agreed within 0.13 meV per atom in nine of ten, but about one magnetic run in fifty ended in another state."}}, "run_times": {"relaxation_and_ground_state": ["The learned potential PET-MAD, first guess at the structure, which DFT may not use (16 atoms): 10 s on 4 vCPUs (Intel Xeon).", "r²SCAN+rVV10 single point, 3 runs (16 atoms): from 33 s (98 k-points) to 43 s (96 k-points) on 4 vCPUs (Intel Xeon), summing to 1.9 min.", "r²SCAN+rVV10 relaxation (16 atoms, 50 k-points, 4 steps): 10 s on 16 vCPUs (Intel Xeon).", "r²SCAN+rVV10 single point with band energies (16 atoms, 72 k-points, bands at 47 k-points): 15 s on 16 vCPUs (Intel Xeon).", "r²SCAN+rVV10 single point with band energies (16 atoms, 72 k-points, bands at 8 k-points): 34 s on 4 vCPUs (Intel Xeon).", "Together these used 17 vCPU-minutes."]}}